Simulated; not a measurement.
{"formula": "Cu2CdO4", "space_group": "I4_1/amd", "property": "relaxed structure and formation energy", "method": {"name": "r²SCAN", "program": "dft", "known_error": "On oxides and halides in our tests, it missed measured formation enthalpies by 0.07 eV per atom and volumes by 1% on average. Its competing phases and elements may have used one too. Put on one zero, their energies agreed within 0.13 meV per atom in nine of ten, but about one magnetic run in fifty ended in another state."}, "notes": ["A learned potential took the relaxation's first steps, and DFT finished it. No distortion of lower symmetry was looked for, except any that an order of spins or orbitals brings, so the crystal may be unstable against one.", "The hull is built from a list of measured and predicted phases of these elements, in the same method. Most of those were relaxed by a learned potential and then loosely by DFT, which in a few left the potential's cell as it was.", "In our tests the cohesive energies of 22 transition metals missed by 0.4 eV per atom on average, and a compound carries its elements' errors in proportion.", "The formation energy is relative to fcc Cu, hcp Cd and O₂ molecules.", "The gap of an oxide of Zn, Cd, In or tetravalent Sn in r²SCAN is often half the real one."], "caution": "Some of these results are doubtful; see the notes after them.", "values": {"formation_energy_eV_per_atom": -0.795, "energy_above_hull_meV_per_atom": 76, "cohesive_energy_eV_per_atom": 3.68, "band_gap_eV": 0.8, "gap_is_direct": false, "least_direct_gap_eV": 1.15, "density_g_per_cm3": 5.88, "volume_Å3_per_atom": 12.24, "magnetic_order": "none", "dimensions_of_bonding": 3, "is_polar": false, "nearest_neighbours_Å": {"Cu–O": 1.83, "Cd–O": 2.18}, "neighbours": {"Cu": "4 O at 1.83 Å [CuO₄ square, angles 83 to 97°]", "Cd": "4 O at 2.18 Å [CdO₄, with angles of 88 and 121°]", "O": "2 Cu at 1.83 Å (96° apart) and 1 Cd at 2.18 Å"}, "shortest_distances_of_other_pairs_Å": {"Cu–Cu": 2.73, "Cu–Cd": 3.37, "Cd–Cd": 3.97}, "lowest_mixture_of_other_formulas": [{"formula": "Cu3O4", "space_group": "P2_1/c", "share_of_atoms": 0.667, "formation_energy_eV_per_atom": -0.668, "structure_is_by_analogy": true}, {"formula": "CdO", "space_group": "Fm-3m", "share_of_atoms": 0.286, "formation_energy_eV_per_atom": -1.257, "structure_is_from": "the Materials Project"}, {"formula": "O2", "space_group": "C2/m", "share_of_atoms": 0.048, "formation_energy_eV_per_atom": -0.028, "structure_is_from": "the Materials Project"}], "energy_above_that_mixture_meV_per_atom": 11}, "structure": {"origin_choice": 2, "cell": {"a": 5.452, "c": 11.532}, "sites": [["Cu", "8c", 0, 0, 0], ["Cd", "4b", 0, 0.25, 0.375], ["O", "16h", 0, 0.0279, 0.7609]], "relaxed_in": "r²SCAN", "before_relaxation": {"source": "a calculated one from the Alexandria database", "space_group": "I4_1/amd", "origin_choice": 2, "cell": {"a": 5.54, "c": 11.882}, "sites": [["Cu", "8c", 0, 0, 0], ["Cd", "4b", 0, 0.25, 0.375], ["O", "16h", 0, 0.0287, 0.7588]]}}, "notes_on_the_results": {"notes": ["In a separate calculation of its elastic constants at 0 K, a strain lowered the structure's energy, so it came out mechanically unstable. These values are for it undistorted.", "The crystal lies 76 meV per atom above another structure of this formula, one from the Materials Project in space group I4_1/a. That structure has a formation energy of −0.871 eV per atom and 10.7 Å³ per atom, and is listed with 14 atoms in its primitive cell. On its own mesh of k-points, that structure's gap is 0.6 eV in r²SCAN (a full calculation, which looks between those k-points, may find it up to 1 eV narrower, or closed).", "The relaxed crystal is itself among the listed phases, one built by analogy with a form of Cu₂ZnO₄.", "No lower state came from starting with parallel or opposed spins.", "The band gap is indirect, from Γ to a point near k = (0.5, 0.47, 0.46). The least direct gap lies at a point near k = (0.43, 0.43, 0.47). Here k is in the reciprocal axes of the conventional cell."]}, "run_times": {"relaxation_and_ground_state": ["The learned potential PET-MAD, first guess at the structure, which DFT may not use (14 atoms): 12 s on 4 vCPUs (AMD EPYC).", "r²SCAN single point, 5 runs (14 atoms): from 7 s (75 k-points, light settings) to 13 s (75 k-points, spin-polarised, light settings) on 4 vCPUs (AMD EPYC), summing to 50 s.", "r²SCAN relaxation (14 atoms, 147 k-points, 6 steps): 16 s on 4 vCPUs (AMD EPYC).", "r²SCAN single point with band energies (14 atoms, 147 k-points, bands at 91 k-points): 8 s on 16 vCPUs (AMD EPYC).", "r²SCAN single point with band energies, 2 runs (14 atoms, 147 k-points): 14 s (bands at 15 k-points) and 15 s (bands at 17 k-points) on 4 vCPUs (AMD EPYC).", "Together these used 9.3 vCPU-minutes."]}}